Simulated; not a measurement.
{"formula": "Ca2CoZnC", "space_group": "P4/mmm", "property": "optical response and colour of a metal", "method": {"name": "r²SCAN", "program": "dft", "known_error": "In our tests on 21 metals, its reflectance near 633 nm missed the measured one by 4 percentage points in the median, but by 19 to 28 in copper, TiN and AuAl₂, and in an earlier test by 38 in VN."}, "notes": ["The spectrum is that of independent particles, without local fields or spin–orbit coupling. The free electrons' damping isn't calculated, but taken as 0.1 eV. The transitions between bands are smeared by 0.1 eV, and their lifetimes, which would smooth peaks and dips, are left out.", "A reflectance is a flat surface's at normal incidence, and the colour is that of its mirror reflection in daylight. They and ε are means over polarisations. The film is free-standing and has that mean ε, and the sunlight is AM1.5G. The sphere is far smaller than the wavelength, and a value for a range is a mean over photon energy. The dip is the lowest clear local minimum from 390 to 750 nm, and its place is only rough.", "These are the figures of the magnetic order that is given, and can change much with that order. The plasma energy and colour can be far off if the moments are false.", "The lowest plasmon is taken as the first energy at which ε₁ rises through zero with an ε₂ under 2, or under 5 if that zero is sharp. The strongest peak of energy loss can lie far higher. Over 8 eV ε₁ often grazes zero, so the plasmon can be many eV wide, and another zero could have counted. Its energy hasn't been tested against measurement.", "The remaining notes are on the crystal's structure and ground state.", "r²SCAN puts the magnetic metals Cr, Fe and Co too low in energy beside many of their compounds, so one that has been made can seem unstable, most of all where that element is among its competing phases.", "r²SCAN can give a metal moments that are too large, or that the real one lacks, and can choose the wrong order."], "structure": {"cell": {"a": 5.1, "c": 3.618}, "sites": [["Ca", "2e", 0, 0.5, 0.5], ["Co", "1a", 0, 0, 0], ["Zn", "1c", 0.5, 0.5, 0], ["C", "1b", 0, 0, 0.5]], "relaxed_in": "r²SCAN", "starting_structure": "a calculated one from the Alexandria database"}, "values": {"unscreened_plasma_energy_of_free_electrons_eV": 3.27, "least_unscreened_plasma_energy_over_polarisations_eV": 2.51, "polarisation_of_plasmon_and_onset": "along c", "lowest_plasmon_eV": 12.46, "interband_onset_eV": null, "reflectance_percent": {"450 nm": 51, "550 nm": 53, "633 nm": 47, "650 nm": 46}, "permittivity_at_633_nm": {"ε1": 1.7, "ε2": 16}, "dip_in_reflectance": {"wavelength_nm": 740, "reflectance_percent": 42}, "interband_ε2": {"0.5 eV": 32, "0.75 eV": 25, "1 eV": 23, "1.25 eV": 20, "1.5 eV": 12, "2 eV": 16, "3 eV": 7.4, "5 eV": 3.5}, "colour_CIELAB": {"L*": 77, "a*": -3, "b*": 0, "C*": 3}, "sunlight_absorbed_by_an_opaque_piece_percent": 48, "daylight_through_a_10_nm_film_percent": 30, "width_of_hyperbolic_range_eV": 0.0, "absorption_of_a_small_sphere_in_water_um2_per_um3": {"400 to 700 nm": 21, "700 to 1350 nm": 8.4}, "mean_interband_ε2_from_800_to_2500_nm": 22}, "ground_state": {"method": "r²SCAN", "program": "dft", "energy_above_hull_meV_per_atom": 122, "magnetic_order": "antiferromagnetic"}, "notes_on_the_results": {"notes": ["The free electrons' plasma energy is 3.27 eV (2.5 across c and 4.4 along c). The plasmon is given for light polarised along c, where the crystal conducts best. That polarisation's ε₁ first rises through zero at 5.87 eV, but with an ε₂ of 2.1 that is too damped to count as a plasmon. With such a loss a zero counts only if its width is under a fifth of its energy, and this one's width is 1.31 eV. The lowest zero that is sharp, or has little loss, is the plasmon at 12.46 eV.", "Up to 8 eV, the mean ε₂ of the transitions between bands has local peaks of 16 at 2.1 eV and 3.4 at 6.6 eV. For light polarised along c, the ε₂ of the transitions between bands is already over 1 at 0.3 eV, the lowest energy that is looked at, so no onset is given. A clear window, in which it stays under 1 just above the plasmon, is looked for only where the plasmon lies under 5 eV.", "At 633 nm, by axis, ε is 5.7 + 12i across c and −6.3 + 23i along c. Depending on the polarisation, it reflects 40% across c and 61% along c, a contrast of 22 points by the unrounded values.", "Between 0.5 and 5 eV, a small sphere of it in water absorbs with its most prominent peak at 4.55 eV, where its cross-section for each volume is 106 μm² per μm³ and ε is −2.3 + 3.1i for the polarisation that absorbs most. The sphere's plasmon needs ε₁ near −3.5 and a small ε₂.", "From 1.45 eV to 2.47 eV, ε₁ is negative for one polarisation and positive for another, and that is the widest of several such stretches. But to count as hyperbolic it has to be larger in size than ε₂ in both, and no such range is 0.05 eV wide. Within that stretch it comes nearest at 2.06 eV, where ε is 4.9 + 14i across c and −8.3 + 21i along c."]}, "run_times": {"this_property": ["r²SCAN single point with independent-particle optics (10 atoms, 480 k-points, 240-point k-mesh for the optics, 139 bands, k·p interpolation between the k-points, spin-polarised): 87 s on 16 vCPUs (Intel Xeon)."]}}